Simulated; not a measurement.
{"formula": "Ti2Ga", "space_group": "P6_3/mmc", "property": "relaxed structure and ground state", "method": {"name": "RPBE", "program": "dft", "in_general": "The crystal is relaxed with density functional theory in a plane-wave PAW code, using RPBE, a GGA functional, with spin. DFT starts from a learned potential's guess (PET-MAD or PET-OMat) where that lies near the starting structure, and from the starting structure too where the guess goes far. A few collinear magnetic orders are tried wherever a moment survives, and the relaxation keeps the starting symmetry unless such an order lowers it. All this is at 0 K, for perfectly ordered crystals, without zero-point energy, spin–orbit coupling, a Hubbard U or long-range dispersion forces."}, "values": {"volume_Å3_per_atom": 16.66, "density_g_per_cm3": 5.5, "formation_energy_eV_per_atom": -0.381, "band_gap_eV": 0.0, "magnetic_order": "none"}, "structure": {"cell": {"a": 4.568, "c": 5.531}, "sites": [["Ti", "2a", 0, 0, 0], ["Ti", "2c", "1/3", "2/3", 0.25], ["Ga", "2d", "1/3", "2/3", 0.75]], "relaxed_in": "RPBE", "starting_structure": "a measured one from the Crystallography Open Database", "before_relaxation": {"space_group": "P6_3/mmc", "cell": {"a": 4.51, "c": 5.5}, "sites": [["Ti", "2a", 0, 0, 0], ["Ti", "2c", "1/3", "2/3", 0.25], ["Ga", "2d", "1/3", "2/3", 0.75]]}}, "measured": ["Measured at an unlisted temperature: a = 4.510 Å and c = 5.500 Å (Poroshkovaya Metallurgiya, page 90, 1983; COD 1522382). The relaxed volume is 3.2% larger."], "notes_on_the_results": {"notes": ["Relaxed Ti₂Ga: space group P6_3/mmc, 6 atoms in the primitive cell, 16.66 Å³ per atom, 5.50 g/cm³", "Neighbours: Ti1 has 8 Ti (2 at 2.77 and 6 at 2.98 Å) and 6 Ga at 2.98 Å. Ti2 has 5 Ga (3 at 2.64 and 2 at 2.77 Å) and 6 Ti at 2.98 Å. Ga has 11 Ti (3 at 2.64, 2 at 2.77 and 6 at 2.98 Å). The shortest Ga–Ga distance is 3.82 Å.", "Formation energy: −0.381 eV per atom, from hcp Ti (space group P6_3/mmc) and α-Ga (space group Cmce).", "Magnetism: no moments. No lower state came from starting with parallel or opposed spins.", "Band gap (RPBE): none, so it is a metal. The density of states at the Fermi level, averaged over about 0.1 eV, is 1.31 per eV per atom."]}, "run_times": {"this_calculation": ["RPBE single point, 17 runs: from 4 s (6 atoms, 448 k-points, light settings) to 25 s (12 atoms, 256 k-points, spin-polarised, light settings) on 4 vCPUs (AMD EPYC), summing to 2.8 min.", "RPBE relaxation (6 atoms, 448 k-points, 5 steps): 8 s on 4 vCPUs (AMD EPYC).", "RPBE single point with band energies (6 atoms, 567 k-points, bands at 201 k-points): 22 s on 4 vCPUs (AMD EPYC).", "Together these used 13 vCPU-minutes."]}}